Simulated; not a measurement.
{"what": "The passage of one Ti atom through monolayer h-BN with a four-atom hole (one N and its three neighbours).", "series": ["Metals through monolayer h-BN with a four-atom hole (one N and its three neighbours) (the metal changes)", "Ti through openings in monolayer h-BN (the opening changes)"], "method": "Plane-wave PAW DFT in our DFT code, with a smooth cutoff about 510 eV, Gaussian smearing of 0.01 eV, a dipole correction and a search for lower electronic states at each minimum and top. Structures, and every value that names no other method, are from r²SCAN+rVV10 on Γ alone, at its own lattice constant. The values of HSE06+rVV10, rev-vdW-DF2, RPBE are single points at those structures, and not their own minima or saddles. HSE06's rVV10 has our DFT code's own fitted damping. RPBE has no dispersion. The periodic cell is neutral, with one guest, and the sheet free-standing, with no substrate, metal film or field. Energies are static, with no zero-point or thermal terms, and with collinear spin and no spin–orbit coupling.", "search": "The learned potential PET-MAD-S 1.6 proposed the structures: it dropped the atom on up to ten spots of each face (or of one, where they're alike) and put it at 16 random places in the sheet, all within 3.1 Å of the defect's middle. The minima and tops given here were then relaxed in r²SCAN+rVV10, with every atom free and the cell fixed, the tops by a climbing elastic band. The atom was also dropped into the widest channel, and straight over the potential's best landing, in r²SCAN+rVV10 itself. The path is the lowest over all those hops, which may be joined through copies by symmetry. Hops that looked far lower than the highest weren't climbed. No path was tried on which the atom stays behind in place of one of the sheet's, so a lower route may exist.", "lab_check": "The barriers are unchecked, as we found no measured one for a metal's passage through a known opening. Against related measurements, mostly on supported sheets or bulk crystals, r²SCAN+rVV10 missed two of our marks. Taking a top under the free atom's energy plus 0.3 eV as passable, it gave 4 of 5 reported outcomes (3 of them inferred with DFT's help), but not the only one that was blocked, Au at bilayer silica. For K on graphene it gave a binding 46% (0.46 eV) stronger, and a height just over 7% lower, than those on graphite, against marks of 25% and 7%. It met our marks on 6 bond lengths in graphene's holes (1.2% off on average; 4 are EXAFS fits of N-doped carbon powders) and on adatoms' sites and magnetism (5 of 6 right, but not Co's site).", "known_errors": "The search can miss a lower path or minimum. A second one, with other random starts and twice the effort, moved 5 of 58 random cases' barriers by over 0.1 eV: one down by 0.4 eV (53%), and four up by 8 to 14%. Another learned potential led DFT to a barrier over 0.1 eV lower in 2 of 27 (by 4 to 5%), and to such a deeper minimum in 1 of 28 (by 7% of its binding). Cells about twice as large moved 10 barriers by 0.05 eV on average (1.5% of their mean, but 45% of the smallest), and their binding energies by up to 7%, though the cases that depend most on the k-mesh weren't among them. In 4 cases VASP, on the same structures, differed by up to 0.02 eV in the barrier (at most 8%) and up to 0.13 eV in the binding energy (29% of that one).", "definitions": "A minimum counts if the guest has pulled none of the sheet's atoms from its place and lies within 3.9 Å of the defect's axis, or else only where no other was found. A landing is the lowest such one that an atom dropped from that side relaxed into, which can lie within the sheet, or at which the proposed paths stopped at over 0.5 Å from the middle on that side, if the way from there has the same top. A barrier is the path's top over that landing, so it leaves out the energy to get away again afterwards. The binding energy is the free atom's and the empty sheet's, less that of the deepest minimum that counts, which needn't lie on the path. A height is over the sheet's middle plane, as that lies about the atom. The solid metal is hcp Ti.", "empty_sheet": {"cell": "B33N35", "unstrained_lattice_constant_A": 2.499, "faces_are_alike": true, "widest_straight_channel_radius_to_the_nuclei_A": 2.3, "buckling_A": 0.0, "cell_moment_muB": {"r²SCAN+rVV10": 0.0, "HSE06+rVV10": 0.0, "rev-vdW-DF2": 0.0, "RPBE": 0.0}, "highest_filled_and_lowest_empty_level_from_the_upper_vacuum_eV": {"r²SCAN+rVV10": [-5.93, -3.62], "HSE06+rVV10": [-6.51, -3.04]}, "about": "This is the lowest form that was found from starts near the plain cut. One whose atoms have hopped to other sites could be lower.", "largest_move_as_the_opening_relaxed_A": 0.48}, "free_atom_moment_muB": {"r²SCAN+rVV10": 4.0, "HSE06+rVV10": 2.0, "rev-vdW-DF2": 3.47, "RPBE": 3.67}, "outcome": "From above the atom relaxes as far as it does from below, so no barrier was found on the way in. What holds it back is the depth of its minimum. In r²SCAN+rVV10 the opening holds the atom 10.9 eV more tightly than the perfect sheet does, so getting away costs more than passing.", "energies": {"barrier_from_above_eV": {"r²SCAN+rVV10": 0.0}, "binding_energy_eV": {"r²SCAN+rVV10": 11.71, "HSE06+rVV10": 11.31, "rev-vdW-DF2": 10.93, "RPBE": 10.05}, "deepest_minimum_over_the_solid_metal_eV": {"r²SCAN+rVV10": -6.84}, "deepest_minimum_over_an_adatom_on_the_perfect_sheet_eV": {"r²SCAN+rVV10": -10.88, "HSE06+rVV10": -10.61, "rev-vdW-DF2": -10.02, "RPBE": -9.68}}, "agreement": {"binding_energy": "The 4 functionals span 1.66 eV (14% of r²SCAN+rVV10's value), and agree on the sign."}, "landing_from_above": {"height_A": 0.0, "nearest_neighbours_A": {"N": [1.88, 1.88, 2.48, 2.48], "B": [2.58, 2.59]}, "guest_hirshfeld_moment_muB": 0.01, "guest_bader_charge_e": 2.07, "largest_move_of_a_sheet_atom_A": 0.63, "cell_moment_muB": {"r²SCAN+rVV10": 2.0, "HSE06+rVV10": 2.0, "rev-vdW-DF2": 2.0, "RPBE": 2.0}, "highest_filled_and_lowest_empty_level_from_the_upper_vacuum_eV": {"r²SCAN+rVV10": [-5.86, -4.94], "HSE06+rVV10": [-6.39, -4.64]}}, "structures": {"about": "Cartesian positions in Å, from r²SCAN+rVV10, of the guest and of 24 of the sheet's atoms about its way.", "cell": [[14.996, 0.0, 0.0], [-7.498, 12.987, 0.0], [0.0, 0.0, 14.0]], "empty": ["B -2.51 2.80 0.00", "N -1.40 1.83 0.00", "N -2.48 4.26 0.00", "B 1.17 -3.57 0.00", "N 0.89 -2.13 0.00", "N 2.29 0.29 0.00", "B 0.00 2.41 0.00", "N 1.40 1.83 0.00", "B -1.22 4.93 0.00", "N 0.00 4.07 0.00", "B 2.09 -1.20 0.00", "N 3.52 -2.03 0.00", "B 3.68 0.77 0.00", "B 2.51 2.80 0.00", "N 3.78 2.18 0.00", "N -4.93 0.02 0.00", "N -3.52 -2.03 0.00", "B -3.68 0.77 0.00", "N -2.29 0.29 0.00", "N -3.78 2.18 0.00", "B -1.17 -3.57 0.00", "N 0.00 -4.37 0.00", "B -2.09 -1.20 0.00", "N -0.89 -2.12 0.00"], "landing_from_above": ["Ti -0.66 0.38 0.00", "B -2.52 2.87 -0.18", "N -1.26 2.14 -0.28", "N -2.51 4.31 -0.20", "B 1.25 -3.59 -0.25", "N 1.36 -2.18 -0.41", "N 2.57 -0.09 0.42", "B 0.02 2.87 -0.17", "N 1.17 2.06 -0.02", "B -1.25 5.04 -0.19", "N -0.01 4.32 -0.17", "B 2.49 -1.44 0.00", "N 3.77 -2.17 0.00", "B 3.74 0.71 0.26", "B 2.42 2.80 0.06", "N 3.72 2.15 0.15", "N -4.99 0.01 0.20", "N -3.74 -2.15 0.16", "B -3.74 0.74 0.17", "N -2.48 0.02 0.27", "N -3.76 2.17 0.00", "B -1.22 -3.50 -0.06", "N 0.00 -4.29 -0.16", "B -2.48 -1.45 0.16", "N -1.20 -2.04 0.01"]}, "run_times": ["relaxation with r²SCAN+rVV10 in our DFT code (2 atoms): 4 s on 8 vCPUs (AMD EPYC).", "starting structures, relaxed by the learned potential PET-MAD-S 1.6 (68 atoms): 63 s on 4 vCPUs (AMD EPYC).", "r²SCAN+rVV10 relaxations in our DFT code, with searches for lower electronic states, 23 runs (68 to 69 atoms): 26 to 727 s each on 16 vCPUs (AMD EPYC, Intel Xeon).", "a search for resting places and paths, by the learned potential PET-MAD-S 1.6 (69 atoms): 243 s on 8 vCPUs (AMD EPYC).", "single points in our DFT code, with searches for lower electronic states, by r²SCAN+rVV10, rev-vdW-DF2, RPBE, 3 runs (1 to 69 atoms): 54 to 505 s each on 16 vCPUs (AMD EPYC).", "HSE06+rVV10 single point in our DFT code, started from r²SCAN+rVV10's, with searches for lower electronic states, 2 runs (68 to 69 atoms): 16 to 26 s each on one H200.", "HSE06+rVV10 single point in our DFT code, started from r²SCAN+rVV10's, with searches for lower electronic states (1 atoms): 19 s on one H100.", "r²SCAN+rVV10 single points of the free atom in our DFT code, from 2 starts of its spin, with searches for lower electronic states (1 atoms): 123 s on 8 vCPUs (AMD EPYC).", "rev-vdW-DF2 single points of the free atom in our DFT code, from 2 starts of its spin, with searches for lower electronic states (1 atoms): 105 s on 8 vCPUs (Intel Xeon).", "RPBE single points of the free atom in our DFT code, from 2 starts of its spin, with searches for lower electronic states (1 atoms): 50 s on 8 vCPUs (AMD EPYC).", "HSE06+rVV10 single points of the free atom in our DFT code, from 2 starts of its spin, with searches for lower electronic states (1 atoms): 210 s on 8 vCPUs (AMD EPYC).", "r²SCAN+rVV10 relaxation of the solid metal in our DFT code (2 atoms): 12 s on 8 vCPUs (AMD EPYC)."]}